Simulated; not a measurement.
{"formula": "Zn2Si2As3P", "space_group": "C2", "property": "dielectric response", "method": {"name": "r²SCAN perturbation theory, at 0 K", "program": "dft", "known_error": "In our tests against measurements, in r²SCAN, electronic permittivities of main-group and closed-shell compounds were typically 4% too high (65 crystals), and static ones under 20 were 4% off (85, mostly measured at room temperature)."}, "notes": ["In our tests on crystals that have gaps under 1.5 eV and no Pb or Bi, the electronic permittivity was up to 40% off.", "The indices and the reflectance, at normal incidence, hold well below the gap and above the vibrations, and the polarisability is by Clausius and Mossotti's relation. A single permittivity is a mean over directions, and the single index and the reflectance follow from the mean electronic permittivity. The principal indices are listed lowest first, and the birefringence is their spread.", "Tensors have x along a and y in the plane of a and b, and a Born tensor is that of the atom at its site's listed position, with a row for each direction of the field. An element's sites are numbered in the structure's order.", "The listed frequencies are harmonic, at Γ and transverse, with each degenerate set given once. Stability away from Γ wasn't calculated.", "The static permittivity is for a cell that keeps its shape, so it leaves out any part from a piezoelectric strain.", "The remaining notes are on the crystal's structure and ground state.", "The gap in r²SCAN is typically 20 to 30% too narrow, by our tests."], "caution": "Some of these results are doubtful; see the notes after them.", "structure": {"cell": {"a": 12.112, "b": 5.557, "c": 5.537, "beta": 116.85}, "sites": [["Zn", "4c", 0.1212, 0, 0.8621], ["Si", "4c", 0.1232, 0.514, 0.3786], ["As", "2a", 0, 0.2726, 0], ["As", "4c", 0.2499, 0.7599, 0.2611], ["P", "2b", 0, 0.74, 0.5]], "relaxed_in": "r²SCAN", "starting_structure": "a calculated one from the Materials Project"}, "values": {"static_permittivity": 12.3, "electronic_permittivity": 10.6, "ionic_permittivity": 1.67, "refractive_index": 3.25, "principal_refractive_indices": [3.242, 3.243, 3.274], "birefringence": 0.031, "reflectance_below_the_gap": 0.281, "electronic_polarisability_Å3_per_formula_unit": 30.2, "static_permittivity_tensor": [[12.3, 0, 0], [0, 12.2, 0], [0, 0, 12.2]], "electronic_permittivity_tensor": [[10.7, 0, 0.1], [0, 10.5, 0], [0.1, 0, 10.5]], "born_charges_e": [{"site": "Zn", "mean": 1.75, "tensor": [[1.61, 0, -0.13], [-0.06, 1.85, 0.02], [-0.12, -0.09, 1.78]]}, {"site": "Si", "mean": 1.95, "tensor": [[2.03, -0.11, 0.11], [0, 1.88, -0.12], [0.08, 0.18, 1.92]]}, {"site": "As1", "mean": -1.74, "tensor": [[-1.63, 0, 0.14], [0, -1.76, 0], [0.02, 0, -1.83]]}, {"site": "As2", "mean": -1.76, "tensor": [[-1.71, 0.01, -0.1], [-0.06, -1.81, -0.06], [-0.05, 0.01, -1.77]]}, {"site": "P", "mean": -2.13, "tensor": [[-2.25, 0, 0.08], [0, -2.08, 0], [0.16, 0, -2.05]]}], "infrared_active_frequencies_cm-1": [87, 88, 118, 122, 139, 154, 207, 209, 214, 224, 235, 235, 265, 287, 322, 380, 386, 396, 402, 439, 456], "permittivity_that_each_adds": [0.01, 0.0, 0.01, 0.01, 0.05, 0.08, 0.09, 0.14, 0.02, 0.03, 0.15, 0.11, 0.04, 0.0, 0.08, 0.14, 0.01, 0.2, 0.1, 0.16, 0.22], "other_optical_frequencies_cm-1": [], "highest_polar_longitudinal_frequency_cm-1": 470}, "ground_state": {"method": "r²SCAN", "program": "dft", "energy_above_hull_meV_per_atom": 4, "magnetic_order": "none"}, "notes_on_the_results": {"notes": ["The k-mesh may be coarse for the vibrations. It wasn't refined further, since a small error in their forces would change the static permittivity by under 4%.", "The least direct gap is only 1.43 eV in r²SCAN, whose gaps are usually too narrow, so the electronic permittivity and the figures that follow from it may be too large. In our tests r²SCAN's ε∞ was 7% above measurement in GaAs, but 29% in Cu₂O, whose band edge has d states.", "Of the 1.67 that the ions add to the mean permittivity, 0.22 comes from the vibration at 456 cm⁻¹ (kinetic energy 51% Si and 47% P), 0.20 from that at 396 cm⁻¹ (80% Si and 16% As) and 0.16 from that at 439 cm⁻¹ (64% Si and 33% P). The lowest vibration that adds 0.1 or more is at 209 cm⁻¹ (56% Zn and 37% As), and adds 0.14. The polar vibrations' mean frequency, weighted by what each adds and taken over inverse squares, is 277 cm⁻¹. That leaves out those under 154 cm⁻¹, which together add only 0.08.", "The lowest optical vibration's kinetic energy is 54% Zn and 38% As, and the highest one's 51% Si and 47% P."]}, "run_times": {"this_property": ["r²SCAN DFPT Γ-point phonons, permittivity and Born charges with their ground state (8 atoms, 128 k-points, 9×9×9 k-mesh for the density and further k-points of its own for the field's response): 88 s on 16 vCPUs (AMD EPYC)."]}}